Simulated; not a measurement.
{"formula": "Cu3PSe4", "space_group": "Pmn2_1", "property": "lattice thermal conductivity", "of": {"temperature_K": 300}, "method": {"name": "the phonons' Boltzmann equation with three-phonon, four-phonon and isotope scattering, and wave-like tunnelling between branches, on forces from r²SCAN", "program": "The DFT code, phono3py 4.13 and FourPhonon 1.3, with our own scripts for the force constants", "known_error": "In our test of r²SCAN near 300 K on 44 crystals that are bonded in three dimensions, it lay typically 13% above single crystals' measured values and 50% above polycrystals', and one in ten was off by a factor of 2."}, "notes": ["The conductivity is a mean over directions, for the perfect lattice as it is at 0 K, whether or not that survives to this temperature.", "The force constants were fitted to the forces in 86 randomly displaced supercells, with Born charges found by perturbation theory with r²SCAN.", "The strongest bonds set the cubic forces' share, which says little of a loosely held atom.", "The carriers' medians are weighted by the heat that each mode carries, and that of the free path needn't be the product of the other two. These medians follow whichever modes still carry the heat, so more scattering can raise them.", "Branches are counted from the lowest at each wavevector.", "The phonons' mesh has 441 wavevectors, and a listed mode's share of the heat is that of all its equivalent wavevectors together. The modes nearest Γ also stand for the longer waves that the mesh misses, so their shares, and those of the lowest frequencies, depend on the mesh.", "Tunnelling between branches is in the conductivity, and is left out of the shares of the heat and of the medians.", "The grains' walls are taken to scatter every phonon. The values by axis within one grain have the bulk crystal's tunnelling.", "An element's sites are numbered in the order in which the structure lists them.", "Wavevectors q are in the reciprocal axes of the conventional cell.", "The remaining notes are on the crystal's structure and ground state.", "r²SCAN puts Cu's and Ag's filled d levels too high, so such a compound's gap is typically 0.6 to 1.1 eV too narrow, and can close."], "values": {"conductivity_W_per_m_K": 3.0, "conductivity_by_axis_W_per_m_K": {"a": 2.9, "b": 2.7, "c": 3.4}, "isotopically_pure_conductivity_W_per_m_K": 3.0, "conductivity_in_100_nm_grains_W_per_m_K": 1.5, "conductivity_by_axis_within_one_100_nm_grain_W_per_m_K": {"a": 1.5, "b": 1.3, "c": 1.7}, "frequency_below_which_heat_is_carried_in_100_nm_grains_cm-1": {"50%": 39, "90%": 91}, "percent_of_heat_by_the_lowest_three_branches_in_100_nm_grains": 75, "lattice_thermal_diffusivity_mm2_per_s": 1.6, "isochoric_heat_capacity_MJ_per_m3_K": 1.9, "heat_carriers": {"median_free_path_nm": 110, "median_speed_km_per_s": 2.2, "median_lifetime_ps": 42, "percent_of_heat_capacity_that_carries_half_the_heat": 0.25}, "frequency_below_which_heat_is_carried_cm-1": {"50%": 30, "90%": 63}, "percent_of_heat_by_frequency_cm-1": {"0 to 20": 21, "20 to 30": 29, "30 to 40": 21, "40 to 50": 15, "50 to 60": 3, "60 to 70": 2, "70 to 80": 2, "80 to 90": 2, "90 to 100": 1, "over 100": 4}, "percent_of_heat_by_branch": {"1": 30, "2": 32, "3": 25, "4": 1, "5": 0, "6": 1, "7 to 48": 11}, "modes_that_carry_the_most_heat": [{"branch": 3, "at": "q = (0, 0, 1/9)", "equivalent_wavevectors": 2, "frequency_cm-1": 30, "speed_km_per_s": 5.0, "lifetime_ps": 66, "percent_of_heat": 5.4}, {"branch": 3, "at": "q = (0, 1/7, 0)", "equivalent_wavevectors": 2, "frequency_cm-1": 32, "speed_km_per_s": 4.3, "lifetime_ps": 51, "percent_of_heat": 4.2}, {"branch": 2, "at": "q = (0, 0, 1/9)", "equivalent_wavevectors": 2, "frequency_cm-1": 13, "speed_km_per_s": 2.2, "lifetime_ps": 240, "percent_of_heat": 3.6}, {"branch": 1, "at": "q = (1/7, 0, 0)", "equivalent_wavevectors": 2, "frequency_cm-1": 13, "speed_km_per_s": 2.2, "lifetime_ps": 210, "percent_of_heat": 3.5}, {"branch": 3, "at": "q = (0, 1/7, 1/9)", "equivalent_wavevectors": 4, "frequency_cm-1": 41, "speed_km_per_s": 4.2, "lifetime_ps": 27, "percent_of_heat": 3.1}, {"branch": 1, "at": "q = (1/7, 0, 1/9)", "equivalent_wavevectors": 4, "frequency_cm-1": 19, "speed_km_per_s": 2.2, "lifetime_ps": 110, "percent_of_heat": 3.1}, {"branch": 2, "at": "q = (1/7, 0, 0)", "equivalent_wavevectors": 2, "frequency_cm-1": 14, "speed_km_per_s": 2.3, "lifetime_ps": 170, "percent_of_heat": 3.1}, {"branch": 2, "at": "q = (1/7, 1/7, 1/9)", "equivalent_wavevectors": 8, "frequency_cm-1": 28, "speed_km_per_s": 2.5, "lifetime_ps": 44, "percent_of_heat": 3.0}], "heat_capacity_weighted_anharmonic_linewidth_percent_of_frequency": 3.4, "cubic_forces_at_classical_thermal_displacements_percent_of_harmonic": 24, "four_phonon_percent_of_heat_carrying_phonons_scattering": 11, "tunnelling_percent_of_conductivity": 4}, "structure": {"cell": {"a": 7.675, "b": 6.668, "c": 6.377}, "sites": [["Cu", "2a", 0, 0.1539, 0], ["Cu", "4b", 0.2465, 0.3242, 0.4897], ["P", "2a", 0, 0.8275, 0.4989], ["Se", "2a", 0, 0.1453, 0.623], ["Se", "2a", 0, 0.8214, 0.1423], ["Se", "4b", 0.2427, 0.6639, 0.6168]], "relaxed_in": "r²SCAN", "starting_structure": "a measured one from the Crystallography Open Database"}, "ground_state": {"method": "r²SCAN", "program": "dft", "energy_above_hull_meV_per_atom": 0, "magnetic_order": "none"}, "notes_on_the_results": {"notes": ["The conductivity would be 13% higher without four-phonon scattering, and unchanged in the relaxation-time approximation.", "Our own correction for the longest sound waves, which phono3py's mesh samples poorly, gives 21% of the conductivity.", "Tunnelling isn't calculated again for the mean values without four-phonon scattering, with one isotope of each element and in grains, but is held at 0.13 W/(m K).", "By the fitted force constants, the lowest optical mode at Γ is 49 cm⁻¹, moving the atoms mostly along a, with 54% of its kinetic energy on Cu (52% on Cu2) and 45% on Se (22% on Se2 and 21% on Se1); and the lowest mode of the waves that double the cell, at q = (0, 1/2, 0), is 41 cm⁻¹, moving the atoms mostly along a, with 52% of its kinetic energy on Se (24% on Se3 and 15% on Se1) and 42% on Cu (27% on Cu2 and 16% on Cu1).", "A separate calculation of its harmonic spectrum, by frozen waves, found no imaginary mode at its own wavevectors."]}, "run_times": {"this_property": ["Drawing of randomly displaced supercells: 2 s on 4 vCPUs (AMD EPYC).", "r²SCAN single point, 90 runs: from 33 s (48 atoms, 18 k-points) to 2.8 min (80 atoms, 18 k-points) on 16 vCPUs (AMD EPYC), summing to 1.8 h.", "r²SCAN DFPT permittivity and Born charges with their ground state (16 atoms, 120 k-points, further k-points of its own for the field's response): 3.1 min on 16 vCPUs (AMD EPYC).", "phono3py and FourPhonon, phonon Boltzmann transport with three-phonon scattering and randomly sampled four-phonon processes, after a fit of force constants to given forces (16 atoms, 441 three-phonon q-points): 3.3 min on 16 vCPUs (Intel Xeon).", "Together these used 31 vCPU-hours."]}}